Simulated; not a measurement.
{"formula": "CsRbSbF5", "space_group": "Cmcm", "property": "relaxed structure and formation energy", "method": {"name": "r²SCAN", "program": "dft", "known_error": "On oxides and halides in our tests, it missed measured formation enthalpies by 0.07 eV per atom and volumes by 1% on average. Its competing phases and elements may have used any of our builds. Put on one zero, their energies agreed within 0.13 meV per atom in nine of ten, but about one magnetic run in fifty ended in another state."}, "notes": ["A learned potential took the relaxation's first steps, and DFT finished it. No distortion of lower symmetry was looked for, except any that an order of spins or orbitals brings, so the crystal may be unstable against one.", "The values with spin–orbit coupling rest on a further run, with no atom moved. All the others leave it out.", "The hull is built from a list of measured and predicted phases of these elements, in the same method. Most of those were relaxed by a learned potential and then loosely by DFT, which in a few left the potential's cell as it was.", "A label such as F1 counts that element's sites, in the structure's order.", "The formation energy is relative to bcc Cs, bcc Rb, rhombohedral Sb and F₂ molecules.", "Our list of phases has no other structure of this formula, so none was compared.", "The gap of a halide in r²SCAN is typically 25 to 35% too narrow, by our tests."], "values": {"formation_energy_eV_per_atom": -2.826, "energy_above_hull_meV_per_atom": 8, "cohesive_energy_eV_per_atom": 3.87, "band_gap_eV": 5.34, "gap_is_direct": false, "least_direct_gap_eV": 5.45, "density_g_per_cm3": 4.44, "volume_Å3_per_atom": 20.36, "magnetic_order": "none", "formation_energy_with_spin_orbit_eV_per_atom": -2.82, "band_gap_with_spin_orbit_eV": 5.32, "least_direct_gap_with_spin_orbit_eV": 5.43, "dimensions_of_bonding": 3, "is_polar": false, "nearest_neighbours_Å": {"Sb–F": 1.96, "Cs–F": 2.92, "Rb–F": 2.98}, "neighbours": {"Cs": "9 F (4 at 2.92, 1 at 2.97 and 4 at 3.43 Å)", "Rb": "12 F at 2.98 to 3.52 Å [distorted RbF₁₂ cuboctahedron]", "Sb": "5 F (1 at 1.96 and 4 at 2.09 Å)", "F1": "1 Sb at 1.96 Å, 1 Cs at 2.97 Å and 4 Rb (2 at 3.28 and 2 at 3.52 Å)", "F2": "1 Sb at 2.09 Å, 2 Cs at 2.92 and 3.43 Å and 2 Rb at 2.98 and 3.06 Å"}, "shortest_distances_of_other_pairs_Å": {"Cs–Cs": 3.86, "Cs–Sb": 3.92, "Rb–Sb": 3.98}, "lowest_mixture_of_other_formulas": [{"formula": "Cs2SbF5", "space_group": "Cmcm", "share_of_atoms": 0.5, "formation_energy_eV_per_atom": -2.838, "structure_is_from": "the Materials Project"}, {"formula": "Rb2SbF5", "space_group": "Cmcm", "share_of_atoms": 0.5, "formation_energy_eV_per_atom": -2.829, "structure_is_by_analogy": true}], "energy_above_that_mixture_meV_per_atom": 8}, "structure": {"cell": {"a": 6.524, "b": 14.197, "c": 7.033}, "sites": [["Cs", "4c", 0, 0.0561, 0.25], ["Rb", "4c", 0, 0.7421, 0.25], ["Sb", "4c", 0, 0.4031, 0.25], ["F", "4c", 0, 0.2651, 0.25], ["F", "16h", 0.2255, 0.376, 0.0471]], "relaxed_in": "r²SCAN", "before_relaxation": {"source": "a calculated one, made by putting other elements into a structure from the Materials Project or the Crystallography Open Database and relaxing it with the learned potential PET-OMat", "space_group": "Cmcm", "cell": {"a": 6.691, "b": 14.948, "c": 7.1}, "sites": [["Cs", "4c", 0, 0.0641, 0.25], ["Rb", "4c", 0, 0.7459, 0.25], ["Sb", "4c", 0, 0.399, 0.25], ["F", "4c", 0, 0.2662, 0.25], ["F", "16h", 0.2233, 0.3758, 0.0444]]}}, "notes_on_the_results": {"notes": ["No moments survive from a start with parallel spins.", "The band gap is indirect, from Γ to a point near k = (0, 1, 0.27). The least direct gap lies at a point near k = (0, 1, 0.25). Here k is in the reciprocal axes of the conventional cell."]}, "run_times": {"relaxation_and_ground_state": ["The learned potential PET-MAD, first guess at the structure, which DFT may not use (16 atoms): 13 s on 4 vCPUs (AMD EPYC).", "r²SCAN single point, 3 runs (16 atoms): from 10 s (3×3×3 k-mesh) to 25 s (144 k-points) on 4 vCPUs (Intel Xeon), summing to 55 s.", "r²SCAN relaxation (16 atoms, 36 k-points, 6 steps): 20 s on 4 vCPUs (Intel Xeon).", "r²SCAN single point with band energies (16 atoms, 36 k-points, bands at 63 k-points): 6 s on 16 vCPUs (AMD EPYC).", "r²SCAN single point with band energies, 2 runs (16 atoms, 36 k-points): 17 s (bands at 14 k-points) and 18 s (bands at 18 k-points) on 4 vCPUs (Intel Xeon).", "r²SCAN+SOC single point with band energies (16 atoms, 3×3×3 k-mesh, bands at 13 k-points): 16 s on 16 vCPUs (Intel Xeon).", "Together these used 14 vCPU-minutes."]}}